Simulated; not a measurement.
{"formula": "SrScZn17", "space_group": "R3m", "property": "relaxed structure and formation energy", "method": {"name": "r²SCAN", "program": "dft", "known_error": "On alloys and other crystals with few anions or none in our tests, it missed measured formation enthalpies by 0.05 eV per atom and volumes by 1.5% on average. Its competing phases and elements may have used any of our builds. Put on one zero, their energies agreed within 0.13 meV per atom in nine of ten, but about one magnetic run in fifty ended in another state."}, "notes": ["A learned potential took the relaxation's first steps, and DFT finished it. No distortion of lower symmetry was looked for, except any that an order of spins or orbitals brings, so the crystal may be unstable against one.", "The hull is built from a list of measured and predicted phases of these elements, in the same method. Most of those were relaxed by a learned potential and then loosely by DFT, which in a few left the potential's cell as it was.", "In our tests the cohesive energies of 22 transition metals missed by 0.4 eV per atom on average, and a compound carries its elements' errors in proportion.", "The states at the Fermi level are averaged over about 0.1 eV.", "A label such as Zn1 counts that element's sites, in the structure's order.", "The formation energy is relative to fcc Sr (ferromagnetic in r²SCAN, unlike the real metal; the moments lower that metal by about 8 meV per Sr atom), hcp Sc (ferromagnetic in r²SCAN, unlike the real metal; the moments lower that metal by about 40 meV per Sc atom) and hcp Zn.", "Our list of phases has no other structure of this formula, so none was compared."], "values": {"formation_energy_eV_per_atom": -0.192, "energy_above_hull_meV_per_atom": 50, "cohesive_energy_eV_per_atom": 1.81, "band_gap_eV": 0.0, "states_at_fermi_level_per_eV_per_atom": 0.25, "unenhanced_sommerfeld_coefficient_mJ_per_K2_per_mol_of_atoms": 0.58, "density_g_per_cm3": 6.95, "volume_Å3_per_atom": 15.65, "magnetic_order": "none", "dimensions_of_bonding": 3, "is_polar": true, "nearest_neighbours_Å": {"Zn–Zn": 2.54, "Sc–Zn": 2.97, "Sr–Zn": 3.17}, "neighbours": {"Sr": "19 Zn at 3.17 to 3.38 Å", "Sc": "19 Zn at 2.97 to 3.49 Å", "Zn1": "13 Zn at 2.59 to 2.96 Å and 1 Sc at 2.97 Å", "Zn2": "13 Zn at 2.59 to 2.92 Å and 1 Sr at 3.17 Å", "Zn3": "9 Zn at 2.54 to 2.74 Å, 1 Sr at 3.22 Å and 2 Sc at 3.24 and 3.49 Å", "Zn4": "10 Zn at 2.54 to 2.72 Å, 1 Sr at 3.37 Å and 1 Sc at 3.39 Å [icosahedron]", "Zn5": "9 Zn at 2.54 to 2.92 Å, 1 Sc at 3.15 Å and 2 Sr at 3.35 and 3.38 Å [distorted icosahedron]", "Zn6": "10 Zn at 2.54 to 2.96 Å, 1 Sc at 3.12 Å and 1 Sr at 3.17 Å"}, "lowest_mixture_of_other_formulas": [{"formula": "Sr4Zn51", "space_group": "R-3", "share_of_atoms": 0.724, "formation_energy_eV_per_atom": -0.219, "structure_is_from": "the Materials Project"}, {"formula": "Sc3Zn17", "space_group": "Im-3", "share_of_atoms": 0.165, "formation_energy_eV_per_atom": -0.263, "structure_is_from": "the Materials Project"}, {"formula": "ScZn3", "space_group": "Pnma", "share_of_atoms": 0.112, "formation_energy_eV_per_atom": -0.359, "structure_is_by_analogy": true}], "energy_above_that_mixture_meV_per_atom": 50}, "structure": {"cell": {"a": 8.898, "c": 13.008}, "sites": [["Sr", "3a", 0, 0, 0.001], ["Sc", "3a", 0, 0, 0.3299], ["Zn", "3a", 0, 0, 0.5584], ["Zn", "3a", 0, 0, 0.7572], ["Zn", "9b", 0.1671, 0.8329, 0.1493], ["Zn", "9b", 0.1684, 0.8316, 0.4971], ["Zn", "9b", 0.1745, 0.8255, 0.8438], ["Zn", "18c", 0.0395, 0.369, 0.3299]], "relaxed_in": "r²SCAN", "before_relaxation": {"source": "a calculated one from the Alexandria database", "space_group": "R3m", "cell": {"a": 9.034, "c": 13.187}, "sites": [["Sr", "3a", 0, 0, 0], ["Sc", "3a", 0, 0, 0.3304], ["Zn", "3a", 0, 0, 0.5568], ["Zn", "3a", 0, 0, 0.7571], ["Zn", "9b", 0.1669, 0.8331, 0.1477], ["Zn", "9b", 0.1694, 0.8306, 0.4978], ["Zn", "9b", 0.1763, 0.8237, 0.8448], ["Zn", "18c", 0.0383, 0.3673, 0.33]]}}, "notes_on_the_results": {"notes": ["No lower state came from starting with parallel spins."]}, "run_times": {"relaxation_and_ground_state": ["The learned potential PET-MAD, first guess at the structure, which DFT may not use (19 atoms): 15 s on 4 vCPUs (AMD EPYC).", "r²SCAN single point, 2 runs (19 atoms): 31 s (112 k-points, light settings) and 34 s (32 k-points, spin-polarised) on 4 vCPUs (Intel Xeon).", "r²SCAN single point, 3 runs (19 atoms): from 14 s to 28 s (both of those: 112 k-points, spin-polarised, light settings) on 16 vCPUs (Intel Xeon), summing to 68 s.", "r²SCAN relaxation (19 atoms, 175 k-points, 4 steps): 37 s on 16 vCPUs (Intel Xeon).", "r²SCAN single point with band energies (19 atoms, 175 k-points, bands at 98 k-points): 48 s on 16 vCPUs (Intel Xeon).", "Together these used 46 vCPU-minutes."]}}